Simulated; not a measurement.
{"formula": "CaMn2O(PO4)2", "space_group": "Pnma", "property": "orbital make-up of the electronic states", "method": {"name": "r²SCAN+U (U = 1.7 eV on Mn), with Löwdin's projections of the states", "program": "our DFT code", "known_error": "In our tests on eleven compounds of Cr to Ni, VASP's U, which acts on other orbitals than our DFT code's, gave the d states 1 to 9 points more of the valence edge, in one made the lowest empty state another band's, and moved the d states' centre up by up to 0.4 eV and the anion's p down by up to 0.6 in the five where those were compared, while another choice of orbitals often changes a share by 10 to 60% of itself."}, "notes": ["Our DFT code projects the states on free atoms' orbitals, made orthogonal by Löwdin's method, and our own script averages over energy, so counts and shares are approximate.", "A shell's centre is the mean energy of the middle 80% of its filled states, over all its element's atoms, and its marks are the means around their 10% and 90% points. Its count includes its share of the bonds, so a formally empty shell has one too.", "What a shell has below the lowest energy that is counted, as in the 2s bands of N, O and F, is left out, so its count can be short.", "Energies are from the valence-band top, and states are counted down to −12 eV. A shell may have gaps between its marks, so its centre is a mean and needn't be a level. Weight in a distant band can pull a mark far out, and the centre too.", "The U lowers the filled states of the shell that it acts on and raises the empty ones, so these figures depend on its size.", "The shares of the highest filled and the lowest empty state are means over any states that are degenerate with them. Those within 0.3 eV can differ, since a flatter band nearby can outweigh that state.", "The rest of the states lies in shells that aren't named, such as most elements' outer s, or in no orbital, as between the atoms. Most metals' empty p shells aren't projected on, so their neighbours' counts and shares take in part of that weight.", "The empty d shell of Ca is projected on for the shares, and not for the counts.", "The d shell of Ca is wide enough to take in part of the neighbours' states, so its weight in the filled states can be too high.", "The remaining notes are on the crystal's structure and ground state.", "In our tests on oxides, the gap in r²SCAN with a U missed measured ones by 0.5 eV on average, and was about as often too wide as too narrow.", "r²SCAN+U can choose the wrong magnetic order, or give one to a crystal that really has none."], "caution": "The crystal's structure or ground state is in some doubt; see the notes after the results.", "values": {"filled_shells": {"Mn 3d": {"electrons_per_atom": 4.9, "centre_eV": -3.96, "lower_mark_eV": -6.4, "upper_mark_eV": -1.4}, "P 3p": {"electrons_per_atom": 1.0, "centre_eV": -6.3, "lower_mark_eV": -7.4, "upper_mark_eV": -3.6}, "O 2p": {"electrons_per_atom": 5.1, "centre_eV": -4.01, "lower_mark_eV": -7.4, "upper_mark_eV": -1.6}}, "shares_within_0.3_eV_of_the_valence_band_top_percent": {"O 2p": 54, "Mn 3d": 40, "Ca 3d": 1, "the rest": 5}, "shares_within_0.3_eV_of_the_conduction_band_bottom_percent": {"Mn 3d": 58, "O 2p": 31, "P 3p": 1, "Ca 3d": 1, "the rest": 9}, "shares_of_the_highest_filled_state_percent": {"O 2p": 57, "Mn 3d": 38, "Ca 3d": 1, "the rest": 4}, "shares_of_the_lowest_empty_state_percent": {"Mn 3d": 62, "O 2p": 26, "P 3p": 1, "Ca 3d": 1, "the rest": 10}, "other_spins_edge_below_the_valence_band_top_eV": 1.29, "other_spins_edge_above_the_conduction_band_bottom_eV": 2.54, "top_and_bottom_have_opposite_spins": false}, "structure": {"cell": {"a": 13.962, "b": 6.502, "c": 7.339}, "sites": [["Ca", "4c", 0.2151, 0.25, 0.1072], ["Mn", "4a", 0, 0, 0], ["Mn", "4c", 0.1157, 0.25, 0.6501], ["P", "4c", 0.3045, 0.25, 0.5865], ["P", "4c", 0.433, 0.25, 0.1201], ["O", "4c", -0.0061, 0.25, 0.5527], ["O", "4c", 0.054, 0.25, 0.8936], ["O", "4c", 0.2308, 0.25, 0.4325], ["O", "4c", 0.2412, 0.25, 0.7625], ["O", "4c", 0.4958, 0.25, 0.291], ["O", "8d", 0.1349, 0.5632, 0.62], ["O", "8d", 0.1324, 0.5574, 0.0861]], "relaxed_in": "r²SCAN+U (U = 1.7 eV on Mn)", "starting_structure": "a calculated one from the Materials Project"}, "ground_state": {"method": "r²SCAN+U", "program": "our DFT code", "energy_above_hull_meV_per_atom": 4, "magnetic_order": "ferromagnetic", "kind_of_order_is_decided_in_this_method": false}, "notes_on_the_results": {"notes": ["The remaining notes are on the crystal's structure and ground state.", "The magnetic order is undecided, since the lowest states are too close to rank with confidence.", "The gap depends on the order: in r²SCAN+U and on the same k-points, another state, with opposed spins and no net moment, has a gap that is 0.08 eV wider.", "The electrons with a U may settle in several states, and this is the lowest that a search found in this cell."]}, "run_times": {"this_property": ["Our DFT code, r²SCAN+U single point with density of states, 2 runs (56 atoms, 60 k-points, 288-point k-mesh for the density of states, spin-polarised): 5.8 to 6.2 min each on 16 vCPUs (AMD EPYC).", "Of these, the runs added for the analysis of the shells (methods run: r²SCAN+U) used 94 vCPU-minutes.", "Of these, the runs added for the analysis of the band edges (methods run: r²SCAN+U) used 98 vCPU-minutes.", "A calculation may also rest on runs that weren't added for it."]}}